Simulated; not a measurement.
{"formula": "Hg2(CN2)Cl2", "space_group": "P2_1/c", "property": "Bader charges", "method": {"name": "r²SCAN, with Bader's analysis of the density", "program": "our DFT code", "known_error": "In our tests on over 100 crystals, our DFT code's and VASP's mean charges of an element differed by 0.01 e in the median, and by about 0.3 e at most, in perchlorates, where our DFT code's match a calculation with all the electrons."}, "notes": ["Sites are numbered by element in the order of the structure's list, and are given only where an element's atoms differ by 0.05 e or more.", "A Bader charge is not an oxidation state: in a salt it's usually smaller, and in an alloy it also counts how the atoms share the space.", "Our own script averages the atoms' charges, and gives any maximum of the density on a bond between two like atoms of a non-metal or metalloid to those atoms.", "The values leave out spin–orbit coupling.", "The remaining notes are on the crystal's structure and ground state.", "The gap in r²SCAN is typically 20 to 30% too narrow, by our tests."], "structure": {"cell": {"a": 8.134, "b": 9.073, "c": 8.064, "beta": 106.48}, "sites": [["Hg", "2a", 0, 0, 0], ["Hg", "2c", 0, 0, 0.5], ["Hg", "4e", 0.3856, 0.182, 0.2661], ["C", "4e", 0.3672, 0.5875, 0.5813], ["N", "4e", 0.2663, 0.0096, 0.1031], ["N", "4e", 0.4698, 0.6723, 0.5543], ["Cl", "4e", 0.0146, 0.2486, 0.2463], ["Cl", "4e", 0.3022, 0.0176, 0.5692]], "relaxed_in": "r²SCAN", "starting_structure": "a measured one from the Crystallography Open Database"}, "values": {"mean_charges_e": {"Hg": 0.99, "C": 1.82, "N": -1.33, "Cl": -0.57}, "charges_of_unlike_sites_e": {"Hg1": 1.0, "Hg2": 0.92, "Hg3": 1.01, "Cl1": -0.64, "Cl2": -0.49}, "mean_basin_volumes_Å3": {"Hg": 21.8, "C": 6.9, "N": 16.4, "Cl": 29.3}}, "ground_state": {"method": "r²SCAN", "program": "our DFT code", "energy_above_hull_meV_per_atom": 296, "magnetic_order": "none"}, "run_times": {"this_property": ["Our DFT code, r²SCAN single point with Bader charges (28 atoms, 72 k-points): 37 s on 16 vCPUs (Intel Xeon)."]}}